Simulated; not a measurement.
{"formula": "SrAg2V4O12", "space_group": "P4/nbm", "property": "elastic stiffness", "method": {"name": "r²SCAN, from the stresses under strains of about 1% with the atoms relaxed, at 0 K", "program": "dft", "known_error": "In our tests of r²SCAN on semiconductors and insulators without moments, the bulk modulus was typically 6% from the measured one (167 crystals), and the shear modulus 4%, mostly too high (57)."}, "notes": ["The constants are the independent ones, in Voigt's notation, with x along a and y in the plane of a and b.", "The first three moduli are a polycrystal's, as Hill's means of Reuss's and Voigt's bounds, and they give the sound speeds and the Debye temperature. The hydrostatic bulk modulus is a single crystal's, in the limit of zero pressure. The minimum conductivity is Cahill's estimate of what vibrations alone would carry in the same solid fully disordered, at high temperature, and isn't the crystal's.", "An elastically stable crystal can still have unstable vibrations.", "The remaining notes are on the crystal's structure and ground state.", "r²SCAN puts Cu's and Ag's filled d levels too high, so such a compound's gap is typically 0.8 to 1.5 eV too narrow, and can close."], "structure": {"origin_choice": 2, "cell": {"a": 10.543, "c": 4.976}, "sites": [["Ag", "4e", 0, 0, 0], ["Sr", "2a", 0.25, 0.25, 0], ["V", "8l", 0.5332, 0.25, 0.5], ["O", "8m", 0.1336, 0.8664, 0.3458], ["O", "16n", 0.0529, 0.1796, 0.2652]], "relaxed_in": "r²SCAN", "starting_structure": "a calculated one from the Materials Project"}, "values": {"bulk_modulus_GPa": 59.6, "shear_modulus_GPa": 22.2, "young_modulus_GPa": 59.2, "poisson_ratio": 0.33, "elastically_stable": true, "elastic_constants_GPa": {"C11": 92.7, "C12": 47.3, "C13": 45.9, "C33": 75.7, "C44": 24.0, "C66": 23.0}, "density_g_per_cm3": 4.2, "hydrostatic_bulk_modulus_GPa": 59.2, "bulk_modulus_bounds_GPa": [59.2, 59.9], "shear_modulus_bounds_GPa": [22.0, 22.3], "universal_anisotropy_index": 0.08, "bulk_over_shear_modulus": 2.68, "young_moduli_along_x_y_z_GPa": [59.0, 59.0, 45.6], "linear_compressibilities_along_x_y_z_per_TPa": [4.67, 4.67, 7.55], "longitudinal_sound_speed_km_per_s": 4.61, "transverse_sound_speed_km_per_s": 2.3, "mean_sound_speed_km_per_s": 2.58, "debye_temperature_K": 315, "minimum_lattice_thermal_conductivity_W_per_m_K": 0.86}, "ground_state": {"method": "r²SCAN", "program": "dft", "energy_above_hull_meV_per_atom": 0, "magnetic_order": "none"}, "run_times": {"this_property": ["r²SCAN relaxation in a fixed cell for the elastic constants, 5 runs (38 atoms, 32 k-points): from 15 s (1 step) to 51 s (6 steps) on 16 vCPUs (AMD EPYC), summing to 3.0 min."]}}